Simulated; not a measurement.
{"formula": "RhPt3Cu2", "space_group": "P4/mmm", "property": "magnetic moments under pressure", "method": {"name": "r²SCAN, from cells of slightly less and more volume with the shape and atoms relaxed, at 0 K", "program": "dft", "known_error": "In our tests of r²SCAN on three strongly magnetic metals, the net moment's fall with pressure was within 12% of the measured one in two of them, but three times too small in YFe₂, and in 29 crystals whose d ln m/d ln V was 1 or more, another meta-GGA found no magnetic order in half, and typically differed by a factor of two in the rest."}, "notes": ["The values leave out spin–orbit coupling.", "The remaining notes are on the crystal's structure and ground state.", "The magnetic orders were compared without spin–orbit coupling, which is strong on Rh, and can change which is lowest.", "r²SCAN can give a metal moments that are too large, or that the real one lacks, and can choose the wrong order."], "values": {"log_moment_slope_with_log_volume": 3.0, "hydrostatic_bulk_modulus_GPa": 224}, "structure": {"cell": {"a": 2.743, "c": 11.059}, "sites": [["Rh", "1a", 0, 0, 0], ["Pt", "1d", 0.5, 0.5, 0.5], ["Pt", "2h", 0.5, 0.5, 0.1752], ["Cu", "2g", 0, 0, 0.3386]], "relaxed_in": "r²SCAN", "starting_structure": "a calculated one from the Alexandria database"}, "ground_state": {"method": "r²SCAN", "program": "dft", "energy_above_hull_meV_per_atom": 26, "magnetic_order": "ferromagnetic"}, "notes_on_the_results": {"notes": ["With 2% less and more volume (steps of 0.02 in ln V), and the shape and atoms relaxed, in the same magnetic order, the pressure changes by +4.73 and −4.24 GPa, which is a bulk modulus of 224 GPa. Each 1% of volume changes a by 0.29% and c by 0.42%.", "The integral of the spin density's size, which is 0.32 μB per atom, changes by −5.91% when squeezed and by +6.10% when stretched, so d ln m/d ln V is 3.00. The net moment changes by −0.097 and +0.102 μB per formula unit."]}, "run_times": {"this_property": ["r²SCAN relaxation in a fixed cell, 7 runs (6 atoms, 972 k-points, spin-polarised): from 7 s (1 step) to 28 s (4 steps) on 16 vCPUs, summing to 1.8 min."]}}